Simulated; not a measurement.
{"formula": "Ag2Nb(S2)(P2S6)", "space_group": "Pnma", "property": "relaxed structure and ground state", "method": {"name": "BLYP", "program": "dft", "in_general": "The crystal is relaxed with density functional theory in a plane-wave PAW code, using BLYP, a GGA functional, with spin. DFT starts from a learned potential's guess (PET-MAD or PET-OMat) where that lies near the starting structure, and from the starting structure too where the guess goes far. A few collinear magnetic orders are tried wherever a moment survives, and the relaxation keeps the starting symmetry unless such an order lowers it. All this is at 0 K, for perfectly ordered crystals, without zero-point energy, spin–orbit coupling, a Hubbard U or long-range dispersion forces."}, "structure": {"cell": {"a": 12.924, "b": 27.532, "c": 7.116}, "sites": [["Ag", "8d", 0.0827, 0.0577, -0.0157], ["Ag", "8d", 0.1667, 0.0378, 0.543], ["Nb", "8d", 0.143, 0.6962, 0.9751], ["P", "8d", 0.1137, 0.6081, 0.319], ["P", "8d", 0.1676, 0.6087, 0.6348], ["S", "4c", 0.0176, 0.25, 0.0447], ["S", "4c", 0.196, 0.25, 0.4956], ["S", "4c", 0.2853, 0.25, 0.7339], ["S", "4c", 0.4279, 0.25, 0.2174], ["S", "8d", 0.0218, 0.6664, 0.254], ["S", "8d", 0.038, 0.6216, 0.7942], ["S", "8d", 0.034, 0.5423, 0.2963], ["S", "8d", 0.2523, 0.5432, 0.6715], ["S", "8d", 0.2367, 0.1658, 0.1964], ["S", "8d", 0.2453, 0.62, 0.1595]], "relaxed_in": "BLYP", "starting_structure": "a measured one from the Crystallography Open Database", "before_relaxation": {"space_group": "Pnma", "cell": {"a": 12.219, "b": 26.372, "c": 6.752}, "sites": [["Ag", "8d", 0.0848, 0.0546, 0.0133], ["Ag", "8d", 0.1493, 0.0437, 0.5078], ["Nb", "8d", 0.1325, 0.6956, 0.9667], ["P", "8d", 0.1068, 0.6064, 0.3074], ["P", "8d", 0.1576, 0.6071, 0.6257], ["S", "4c", 0.0351, 0.25, 0.0604], ["S", "4c", 0.2002, 0.25, 0.4996], ["S", "4c", 0.2977, 0.25, 0.7404], ["S", "4c", 0.4388, 0.25, 0.1957], ["S", "8d", 0.005, 0.6645, 0.251], ["S", "8d", 0.0188, 0.6228, 0.7765], ["S", "8d", 0.0309, 0.5375, 0.2804], ["S", "8d", 0.2346, 0.5393, 0.6737], ["S", "8d", 0.2417, 0.1659, 0.1764], ["S", "8d", 0.2434, 0.6213, 0.1479]]}}, "values": {"volume_Å3_per_atom": 24.35, "density_g_per_cm3": 3.29, "formation_energy_eV_per_atom": -0.371, "band_gap_eV": 1.6, "least_direct_gap_eV": 1.66, "magnetic_order": "none"}, "measured": ["The calculation began from the structure of COD 1509676 (Wu and Bensch, Journal of Solid State Chemistry, 2008, doi:10.1016/j.jssc.2008.11.017)."], "notes_on_the_results": {"notes": ["Relaxed Ag₂Nb(S₂)(P₂S₆): space group Pnma, 104 atoms in the primitive cell, 24.35 Å³ per atom, 3.29 g/cm³", "Neighbours: Ag1 has 3 S (1 at 2.54, 1 at 2.55 and 1 at 2.83 Å) and 1 Ag at 3.37 Å [AgS₃, flat, with angles of 102, 106 and 152°]. Ag2 has 5 S (4 at 2.65 to 2.85 and 1 at 3.30 Å) and 1 Ag at 3.37 Å. Nb has 8 S at 2.53 to 2.80 Å and 1 Nb at 2.96 Å. P1 and P2 have 3 S at 2.05 to 2.13 Å and 1 P at 2.35 Å. S1, S2, S3 and S4 have 1 S at 2.05 Å and 2 Nb at 2.53 to 2.56 Å. S5 and S9 have 1 P at 2.05 Å and 1 Nb at 2.66 Å (P–S–Nb 93 to 94°). S6 and S10 have 1 P at 2.05 to 2.07 Å, 1 Nb at 2.78 to 2.80 Å and 1 Ag at 2.67 to 2.83 Å. S7 has 1 P at 2.09 Å and 3 Ag (1 at 2.54, 1 at 2.84 and 1 at 3.30 Å). S8 has 1 P at 2.13 Å and 3 Ag (1 at 2.55, 1 at 2.65 and 1 at 2.85 Å).", "DFT ends in this structure both from the starting structure and from a learned potential's guess.", "Formation energy: −0.371 eV per atom, from fcc Ag (space group Fm-3m), bcc Nb (space group Im-3m), black P (space group Cmce; measured enthalpies usually start from red P or else from white P, which lies higher) and orthorhombic S₈ (space group Fddd).", "Magnetism: no moments survive from a start with parallel spins.", "Band gap (BLYP): 1.60 eV, indirect, from Γ to the zone-boundary point k = (0, 0.5, 0.5). The least direct gap is 1.66 eV, at the zone-boundary point k = (0, 0, 0.5). Here k is in the reciprocal axes of the conventional cell."]}, "run_times": {"this_calculation": ["The learned potential PET-MAD, first guess at the structure, which DFT may not use (104 atoms): 31 s on 4 vCPUs (AMD EPYC).", "BLYP single point, 3 runs (104 atoms): from 37 s (16 k-points) to 1.9 min (6 k-points, spin-polarised) on 16 vCPUs, summing to 3.6 min.", "BLYP relaxation, 2 runs (104 atoms, 6 k-points): 96 s (9 steps) and 2.5 min (13 steps) on 16 vCPUs (AMD EPYC).", "BLYP single point with band energies, 2 runs (104 atoms, 6 k-points): 71 s (bands at 12 k-points) and 87 s (bands at 24 k-points) on 16 vCPUs.", "Together these used 2.8 vCPU-hours."]}}